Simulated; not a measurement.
{"formula": "NaCdPuCl6", "space_group": "P-31c", "property": "refractive index and optical absorption", "method": {"name": "r²SCAN+rVV10 by independent particles, moved to HSE06's gap, without excitons, local fields, phonons or spin–orbit coupling", "program": "dft", "known_error": "We have no test on magnets, and in our tests on 54 other crystals with direct gaps over 1.2 eV, it missed the refractive index measured below the gap by 3% on average."}, "notes": ["Spin–orbit coupling, which is left out, splits a partly filled f shell, and may change the gap and this spectrum markedly.", "The onsets share the error of HSE06's gap. We have no test on such magnets, and in our tests on four magnetic dioxides of actinides HSE06 missed the measured gap by 0.3 eV on average.", "The remaining notes are on the crystal's structure and ground state.", "A partly filled 5f shell has several states in r²SCAN, and a calculation can end in one that is up to 0.1 eV per atom above the lowest, with another gap and another ranking of the magnetic orders.", "r²SCAN puts the filled 5f levels of plutonium too high and the empty ones too low, so the real gap may be much wider than r²SCAN's, as it was by 1.5 to 2 eV in our tests of three dioxides.", "With spin–orbit coupling a gap in r²SCAN+rVV10 is usually too narrow, so it needn't be nearer the real one than the gap without.", "r²SCAN+rVV10 can choose the wrong magnetic order, or give one to a crystal that really has none."], "caution": "Some of these results are doubtful; see the notes after them.", "values": {"refractive_index_at_long_wavelengths": 1.7, "electronic_permittivity": 2.88, "refractive_index_at_589_nm": 1.72, "refractive_index_at_589_nm_by_polarisation": {"across c": 1.73, "along c": 1.69}, "birefringence_at_long_wavelengths": 0.033, "birefringence_at_589_nm": 0.035, "abbe_number": 51, "onset_of_direct_absorption_at_1_per_μm_eV": 5.5, "onset_above_band_gap_eV": 1.82, "onset_of_direct_absorption_at_10_per_μm_eV": 6.16, "direct_absorption_at_589_nm_per_μm": 0, "efficiency_of_an_ideal_solar_cell_0.5_μm_thick_by_direct_absorption_percent": 0.0}, "structure": {"cell": {"a": 6.813, "c": 12.033}, "sites": [["Na", "2b", 0, 0, 0], ["Cd", "2c", "1/3", "2/3", 0.25], ["Pu", "2d", "2/3", "1/3", 0.25], ["Cl", "12i", 0.0111, 0.3512, 0.1265]], "relaxed_in": "r²SCAN+rVV10", "starting_structure": "a calculated one from the Alexandria database"}, "ground_state": {"method": "r²SCAN+rVV10", "program": "dft", "energy_above_hull_meV_per_atom": 43, "magnetic_order": "ferromagnetic", "kind_of_order_is_decided_in_this_method": false}, "notes_on_the_results": {"notes": ["Every transition is moved up by 2.56 eV, which makes the least direct gap 3.71 eV, as in HSE06. The band gap in HSE06 is 3.68 eV, and without phonons nothing is absorbed between the two.", "The transition across r²SCAN+rVV10's least direct gap, at L, is forbidden or nearly so: its Kane energy 2|p|²/m is under 0.01 eV. No transition at that point up to 3.0 eV higher has a mean Kane energy of 1 eV.", "Direct absorption that is under 1 per μm, but can still matter in a thick piece, begins at the least direct gap of 3.71 eV.", "The polarisations' onsets lie close together: their spread, from where one reaches 1 per μm to where all do, is 0.07 eV.", "Up to 11 eV, the mean ε₂, smoothed by 0.1 eV, has peaks of 1.1 at 6.4 eV, 0.68 at 7.1 eV, 2.7 at 8.8 eV and 3.3 at 9.9 eV.", "The shift exceeds the gap that it corrects, so the strength of the absorption near the edge is uncertain. Where that absorption is strong, the index is uncertain too, even at long wavelengths. In a magnet one shift for all transitions is crude, and those within an ion's own shell, which colour many such crystals, are missing. Its magnetic order, with its orbitals, has less symmetry than the given structure, and so adds to any difference between polarisations. Domains, or warmth, would average that part out. With Pu, spin–orbit coupling could lower the edge by anything from almost nothing to about 1.2 eV, and no value from this spectrum is corrected for that. If p, d or f levels of Pu form a band edge, spin–orbit coupling mixes them, which can brighten a weak or forbidden transition, though not one that parity forbids. r²SCAN+rVV10 misplaces the f levels of Pu, so the transitions from or to them are unreliable.", "The order of its spins splits polarisations that the given structure makes alike, so the spread of the onsets is unsure, and the birefringence may owe something to that order.", "The remaining notes are on the crystal's structure and ground state.", "The ground state's moments on plutonium are the spins alone, without the orbital moments that spin–orbit coupling brings. The real moments on plutonium, and their order, may be quite different, or they may vanish.", "The magnetic order is undecided, since the lowest states are too close to rank with confidence.", "A distortion to a lower symmetry strains the crystal by up to 0.6% and shifts atoms by up to 0.01 Å, which is averaged out in the structure that is given."]}, "run_times": {"this_property": ["HSE06 single point with band energies, 2 runs (18 atoms, 18 k-points, bands at 5 k-points, spin-polarised): 7.8 to 11 min each on 16 vCPUs (Intel Xeon).", "PBEsol+U single point, 2 runs (18 atoms, 12 k-points, spin-polarised): 82 s to 2.0 min each on 4 vCPUs (Intel Xeon).", "PBEsol+U search for the lowest filling of the orbitals (18 atoms, 12 k-points, spin-polarised, light settings): 3.3 min on 4 vCPUs (Intel Xeon).", "r²SCAN+rVV10 single point with independent-particle optics, 2 runs (18 atoms, 75 k-points, spin-polarised): 2.2 min (1 k-point for the optics, 52 empty bands) and 27 min (111 empty bands, k·p interpolation between the k-points) on 16 vCPUs (Intel Xeon).", "Together these used 13 vCPU-hours."]}}